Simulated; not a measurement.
{"formula": "C14H11F6N2OP", "space_group": "P-1", "property": "orbital make-up of the electronic states", "method": {"name": "r²SCAN+rVV10, with Löwdin's projections of the states", "program": "our DFT code", "known_error": "In our tests on 61 crystals, our DFT code and VASP agreed within 0.05 eV on a centre and 1 point on a share nine times in ten, but another choice of orbitals often changes a share by 10 to 60% of itself, and typically moves a centre by 0.1 eV, or by 0.3 for an early metal's d and 0.7 for a metal's p."}, "notes": ["Our DFT code projects the states on free atoms' orbitals, made orthogonal by Löwdin's method, and our own script averages over energy, so counts and shares are approximate.", "A shell's centre is the mean energy of the middle 80% of its filled states, over all its element's atoms, and its marks are the means around their 10% and 90% points. Its count includes its share of the bonds, so a formally empty shell has one too.", "Energies are from the valence-band top, and states are counted down to −12 eV. A shell may have gaps between its marks, so its centre is a mean and needn't be a level. Weight in a distant band can pull a mark far out, and the centre too.", "The shares of the highest filled and the lowest empty state are means over any states that are degenerate with them. Those within 0.3 eV can differ, since a flatter band nearby can outweigh that state.", "The rest of the states lies in shells that aren't named, such as most elements' outer s, or in no orbital, as between the atoms.", "The remaining notes are on the crystal's structure and ground state.", "In a crystal of molecules, the gap in r²SCAN+rVV10 was typically 35 to 45% narrower than by G₀W₀ in our tests."], "caution": "Some of these results are doubtful; see the notes after them.", "values": {"filled_shells": {"C 2p": {"electrons_per_atom": 2.7, "centre_eV": -4.97, "lower_mark_eV": -9.3, "upper_mark_eV": -1.1}, "H 1s": {"electrons_per_atom": 0.6, "centre_eV": -6.04, "lower_mark_eV": -9.7, "upper_mark_eV": -3.1}, "P 3p": {"electrons_per_atom": 0.8, "centre_eV": -8.12, "lower_mark_eV": -8.3, "upper_mark_eV": -7.7}, "O 2p": {"electrons_per_atom": 4.6, "centre_eV": -3.49, "lower_mark_eV": -7.0, "upper_mark_eV": -1.2}, "N 2p": {"electrons_per_atom": 3.0, "centre_eV": -6.61, "lower_mark_eV": -10.3, "upper_mark_eV": -2.0}, "F 2p": {"electrons_per_atom": 5.6, "centre_eV": -4.97, "lower_mark_eV": -8.3, "upper_mark_eV": -3.0}}, "shares_within_0.3_eV_of_the_valence_band_top_percent": {"C 2p": 86, "O 2p": 7, "N 2p": 6, "the rest": 1}, "shares_within_0.3_eV_of_the_conduction_band_bottom_percent": {"C 2p": 70, "N 2p": 25, "O 2p": 2, "the rest": 3}, "shares_of_the_highest_filled_state_percent": {"C 2p": 86, "N 2p": 7, "O 2p": 7, "the rest": 1}, "shares_of_the_lowest_empty_state_percent": {"C 2p": 69, "N 2p": 26, "O 2p": 1, "the rest": 3}}, "structure": {"cell": {"a": 8.091, "b": 8.436, "c": 11.567, "alpha": 93.36, "beta": 110.82, "gamma": 106.87}, "sites": [["C", "2i", 0.0158, 0.2777, 0.2071], ["C", "2i", 0.1268, 0.2392, 0.3128], ["C", "2i", 0.146, 0.9287, 0.6554], ["C", "2i", 0.2627, 0.8764, 0.7647], ["C", "2i", 0.2794, 0.7176, 0.9283], ["C", "2i", 0.2803, 0.5764, 0.5737], ["C", "2i", 0.3316, 0.301, 0.3543], ["C", "2i", 0.361, 0.7118, 0.5259], ["C", "2i", 0.392, 0.4997, 0.6555], ["C", "2i", 0.4156, 0.4406, 0.3097], ["C", "2i", 0.4457, 0.2259, 0.4376], ["C", "2i", 0.4399, 0.138, 0.1008], ["C", "2i", 0.4557, 0.9238, 0.8013], ["C", "2i", 0.4688, 0.7578, 0.963], ["H", "2i", 0.0684, 0.3495, 0.1463], ["H", "2i", 0.1213, 0.1068, 0.4611], ["H", "2i", 0.1299, 0.5288, 0.5471], ["H", "2i", 0.201, 0.6393, 0.9743], ["H", "2i", 0.2739, 0.7696, 0.4604], ["H", "2i", 0.2902, 0.1054, 0.0736], ["H", "2i", 0.3285, 0.3918, 0.6904], ["H", "2i", 0.3313, 0.5061, 0.2505], ["H", "2i", 0.3853, 0.1184, 0.4739], ["H", "2i", 0.4541, 0.2921, 0.9596], ["H", "2i", 0.4808, 0.9941, 0.2508], ["P", "2i", 0.0011, 0.2464, 0.85], ["O", "2i", 0.217, 0.0266, 0.5978], ["N", "2i", 0.0434, 0.1414, 0.3808], ["N", "2i", 0.1763, 0.7736, 0.8286], ["F", "2i", 0.0731, 0.3663, 0.7618], ["F", "2i", 0.0707, 0.8712, 0.0607], ["F", "2i", 0.1247, 0.6396, 0.1375], ["F", "2i", 0.1287, 0.1345, 0.8389], ["F", "2i", 0.1757, 0.3664, 0.9742], ["F", "2i", 0.1726, 0.8749, 0.2722]], "relaxed_in": "r²SCAN+rVV10", "starting_structure": "a measured one from the Crystallography Open Database"}, "ground_state": {"method": "r²SCAN+rVV10", "program": "our DFT code", "energy_above_hull_meV_per_atom": 190, "magnetic_order": "none"}, "notes_on_the_results": {"notes": ["What a shell has below the lowest energy that is counted, as in the 2s bands of N, O and F, is left out, so its count can be short. That limit may run through a band here, so the marks and centres of N 2p may depend on it.", "The remaining notes are on the crystal's structure and ground state.", "Its volume ends 7% smaller than in the measured structure from which it began. The calculation leaves out thermal and zero-point expansion."]}, "run_times": {"this_property": ["Our DFT code, r²SCAN+rVV10 single point with density of states (70 atoms, 48 k-points, 336-point k-mesh for the density of states): 3.6 min on 16 vCPUs (Intel Xeon)."]}}